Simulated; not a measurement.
{"formula": "LiCaGaF6", "space_group": "P-31c", "property": "orbital make-up of the electronic states", "method": {"name": "r²SCAN, with Löwdin's projections of the states", "program": "our DFT code", "known_error": "In our tests on 61 crystals, our DFT code and VASP agreed within 0.05 eV on a centre and 1 point on a share nine times in ten, but another choice of orbitals often changes a share by 10 to 60% of itself, and typically moves a centre by 0.1 eV, or by 0.3 for an early metal's d and 0.7 for a metal's p."}, "notes": ["Our DFT code projects the states on free atoms' orbitals, made orthogonal by Löwdin's method, and our own script averages over energy, so counts and shares are approximate.", "A shell's centre is the mean energy of the middle 80% of its filled states, over all its element's atoms, and its marks are the means around their 10% and 90% points. Its count includes its share of the bonds, so a formally empty shell has one too.", "What a shell has below the lowest energy that is counted, as in the 2s bands of N, O and F, is left out, so its count can be short.", "Energies are from the valence-band top, and states are counted down to −12 eV, or −17 for Ga 4s. A shell may have gaps between its marks, so its centre is a mean and needn't be a level. Weight in a distant band can pull a mark far out, and the centre too.", "The shares of the highest filled and the lowest empty state are means over any states that are degenerate with them. Those within 0.3 eV can differ, since a flatter band nearby can outweigh that state.", "The empty d shell of Ca is projected on for the shares, and not for the counts.", "The d shell of Ca is wide enough to take in part of the neighbours' states, so its weight in the filled states can be too high.", "The remaining notes are on the crystal's structure and ground state.", "The gap of a halide in r²SCAN is typically 25 to 35% too narrow, by our tests."], "caution": "Some of these results are doubtful; see the notes after them.", "structure": {"cell": {"a": 5.065, "c": 9.771}, "sites": [["Li", "2c", "1/3", "2/3", 0.25], ["Ca", "2b", 0, 0, 0], ["Ga", "2d", "2/3", "1/3", 0.25], ["F", "12i", 0.017, 0.3665, 0.6407]], "relaxed_in": "r²SCAN", "starting_structure": "a calculated one from the Materials Project"}, "values": {"filled_shells": {"Ga 4s": {"electrons_per_atom": 0.4, "centre_eV": -4.38, "lower_mark_eV": -4.4, "upper_mark_eV": -4.3}, "Ga 4p": {"electrons_per_atom": 0.6, "centre_eV": -2.57, "lower_mark_eV": -2.9, "upper_mark_eV": -1.7}, "F 2p": {"electrons_per_atom": 5.7, "centre_eV": -1.09, "lower_mark_eV": -3.0, "upper_mark_eV": -0.1}}, "shares_within_0.3_eV_of_the_valence_band_top_percent": {"F 2p": 99, "the rest": 1}, "shares_within_0.3_eV_of_the_conduction_band_bottom_percent": {"Ga 4s": 24, "F 2p": 8, "Ga 4p": 1, "the rest": 67}, "shares_of_the_highest_filled_state_percent": {"F 2p": 99}, "shares_of_the_lowest_empty_state_percent": {"Ga 4s": 23, "F 2p": 7, "the rest": 70}}, "ground_state": {"method": "r²SCAN", "program": "our DFT code", "energy_above_hull_meV_per_atom": 0, "magnetic_order": "none"}, "notes_on_the_results": {"notes": ["The rest of the states lies in shells that aren't named, such as most elements' outer s, or in no orbital, as between the atoms. At the conduction-band bottom it is so large that the named shells are a poor description. Most metals' empty p shells aren't projected on, so their neighbours' counts and shares take in part of that weight."]}, "run_times": {"this_property": ["Our DFT code, r²SCAN single point with density of states, 2 runs (18 atoms, 108 k-points, 1,014-point k-mesh for the density of states): 13 to 14 s each on 16 vCPUs (AMD EPYC).", "Of these, the runs added for the analysis of the shells (methods run: r²SCAN) used 3.7 vCPU-minutes.", "Of these, the runs added for the analysis of the band edges (methods run: r²SCAN) used 3.5 vCPU-minutes.", "A calculation may also rest on runs that weren't added for it."]}}